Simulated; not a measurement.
{"material": "amorphous SiO₂/largely crystalline HfO₂ with an oxide layer of 50% Dy and 50% Sm", "family": "dipole layers between amorphous silica and largely crystalline hafnia", "design": {"dopant": "Dy", "codopant": "Sm", "share": 50}, "added_cations_1e14_per_cm2": {"Dy": 3.63, "Sm": 3.63}, "method": "Learned potentials made this structure. NEP89 quenched the two films, and PET-MAD relaxed them, and then, with every mass set to 25 u, melted the middle of the stack at 5000 K, held it at 3200 K for 4.5 ps, cooled it to 1400 K in 9 ps and then to 100 K, and relaxed it. r²SCAN in our DFT code at 500 eV (PAW, Γ point, dipole correction) then relaxed it for up to 12 steps, towards 0.12 eV/Å. Atoms tagged 0 stayed where the potentials put them, and those tagged 2 moved as one body. The undoped stacks' and crystalline oxides' values were calculated beforehand in our DFT code, with the same PAW files. A threshold shift is the vacuum step of a blank, which is the same stack with a layer of HfO₂, less this stack's. The learned potential is poor for open 4f shells, so it melted Y in place of Dy, and only the DFT relaxation tells the two apart. There Dy is trivalent, with its 4f electrons held in the core, so their levels are left out of the gap. The learned potential is poor for open 4f shells, so it melted Y in place of Sm, and only the DFT relaxation tells the two apart. There Sm is trivalent, with its 4f electrons held in the core, so their levels are left out of the gap.", "check_against_measurements": "This method missed its check: for six elements, differences between mean shifts were 0.32 V off, where 0.25 was allowed and predicting no change gives 0.44. That supports a large change's direction, and not its size. The other quantities are unchecked. Measured with Dy alone, in other stacks: about −0.25 V from a 1 nm cap, of which an unknown share reached the interface (Van Elshocht et al., Journal of Vacuum Science and Technology B 27, 209, 2009). No measured shift was compared for Sm.", "limits": "There is no silicon channel, gate metal or fixed charge, and the layer was put at the interface by hand. The potentials have no explicit long-range electrostatics. PET-MAD's energies favour large dipoles more than r²SCAN's do, so it probably exaggerates differences between layers. The slab's free faces can set its gap. The melt's height is fixed by an assumed volume for each oxide, which the added thickness mostly repeats.", "note": "This is one small glass. Its step scatters from glass to glass by 0.6 to 1.2 V, depending on the layer, so only the mean of many is a prediction. A state's shares are as our DFT code divides it among the atoms, and another division would give other shares.", "caution": "Some of these results are doubtful; see the notes after them.", "zero_of_the_shifts": "The blank only adds HfO₂ to HfO₂, which should shift nothing, yet its vacuum step lies 0.26 ± 0.05 V from that of the stack with no layer, for an unknown cause. So the zero of these shifts is unsure by about that much, and those from the blank were mostly more negative than the measured ones.", "threshold_shift_of_all_cells_V": {"mean": -0.524, "standard_error": 0.077, "cells": 128, "mean_from_the_stack_with_no_layer": -0.259}, "r2SCAN": {"vacuum_step_hafnia_less_silica_eV": -2.563, "slab_gap_eV": 3.63, "highest_filled_state_shares": {"O": 0.95, "Si": 0.03, "Hf": 0.0, "Dy": 0.0, "Sm": 0.01}, "lowest_empty_state_shares": {"O": 0.4, "Si": 0.0, "Hf": 0.6, "Dy": 0.0, "Sm": 0.0}, "threshold_shift_V": 1.212, "largest_force_left_eV_per_angstrom": 0.117, "dopants": {"Dy": {"effective_coordination_number": 4.86, "oxygen_bond_angstrom": 2.232, "share_of_its_oxygens_on_Si": 0.53, "share_of_its_oxygens_on_Hf": 0.41}, "Sm": {"effective_coordination_number": 5.05, "oxygen_bond_angstrom": 2.297, "share_of_its_oxygens_on_Si": 0.52, "share_of_its_oxygens_on_Hf": 0.48}}, "Si_O_Si_bridges": 40, "oxygens_on_one_Si": 16, "O_O_bonds": 0}, "structure_from_the_learned_potentials": {"cell_angstrom": [10.5, 10.5, 29.0], "elements": "O O O O Si O O Si O Si O Si O O O O O Si Si O O Si Si Si O Si O O O Si O O O Si Si O O O Si O Si O O Si O Si O O Si O O O O O Si O O O O O O Si O Si Si O O O Si O O Si O O Hf O O O O O Hf O Hf Hf O O O Hf Hf O Hf Hf O O Hf Hf O O O O O O O O O Hf O O Hf Hf O O O O O O O Hf O O O Hf Hf Hf O Hf Hf O O O Hf O O O Hf O O O Hf O Hf O Hf O Dy Dy O O O O Dy Sm Dy O Sm O O O Sm O Sm O O O", "tags": "11101010110011101010101001111111010100000111000000000001100111001111000111221212221211212222211111112212122121221211212111211122221221122111212211111111111111111111", "positions_angstrom": [[2.063, 4.476, 11.541], [7.897, 8.149, 9.655], [3.842, 2.758, 16.135], [5.884, 2.443, 5.378], [9.764, 2.417, 10.464], [0.564, 1.267, 5.293], [5.444, 2.045, 13.646], [8.22, 1.629, 8.178], [8.804, 5.843, 9.047], [5.678, 6.367, 11.129], [4.979, 0.571, 7.144], [3.121, 4.092, 7.561], [5.229, 9.771, 13.404], [0.505, 8.874, 9.776], [8.646, 4.833, 17.77], [8.508, 2.124, 5.138], [9.028, 6.457, 11.674], [9.2, 8.319, 5.755], [1.673, 8.183, 8.963], [8.0, 7.351, 5.149], [5.457, 0.687, 9.818], [5.835, 0.018, 8.396], [6.542, 8.896, 12.958], [1.862, 1.843, 8.655], [3.276, 1.653, 5.509], [4.5, 8.031, 8.75], [8.421, 1.913, 9.733], [3.321, 4.748, 9.05], [9.446, 4.025, 10.806], [2.777, 5.434, 10.418], [6.883, 5.274, 10.931], [1.958, 6.711, 9.82], [7.012, 6.582, 7.426], [8.537, 5.397, 10.568], [3.934, 6.487, 6.048], [3.18, 8.838, 9.204], [9.583, 1.3, 7.375], [5.411, 6.386, 5.354], [4.66, 1.943, 6.328], [0.157, 7.94, 5.106], [6.974, 6.236, 5.825], [7.586, 9.654, 12.063], [3.082, 1.71, 9.636], [2.67, 2.075, 15.32], [1.915, 0.639, 7.564], [9.534, 1.0, 5.771], [1.792, 3.168, 7.693], [2.84, 7.321, 5.189], [8.152, 7.243, 8.386], [7.395, 0.229, 7.99], [2.162, 9.77, 5.303], [4.149, 7.168, 7.49], [7.429, 4.682, 5.507], [3.195, 5.057, 6.273], [1.643, 8.293, 5.686], [3.79, 0.912, 11.965], [5.205, 7.1, 9.824], [9.048, 9.944, 5.504], [7.467, 2.858, 7.42], [10.029, 1.819, 11.908], [4.189, 5.687, 11.489], [4.553, 0.725, 13.381], [4.41, 3.12, 7.417], [1.981, 0.748, 5.918], [4.364, 1.608, 10.577], [0.53, 2.059, 9.545], [5.688, 8.967, 8.316], [3.36, 0.692, 14.571], [7.337, 3.072, 5.812], [9.196, 7.953, 7.358], [1.437, 8.235, 7.283], [0.393, 8.104, 14.646], [7.933, 0.361, 19.405], [0.548, 8.435, 20.289], [2.235, 0.511, 23.466], [0.483, 6.91, 23.89], [0.064, 6.803, 15.639], [2.239, 9.758, 21.882], [0.288, 0.256, 19.35], [5.736, 9.765, 21.878], [9.234, 0.512, 23.464], [5.736, 7.238, 22.079], [9.277, 9.379, 19.728], [5.735, 0.515, 23.463], [3.598, 6.167, 19.541], [7.336, 5.735, 20.037], [5.735, 1.988, 22.073], [7.505, 1.993, 18.187], [7.487, 8.352, 22.362], [7.486, 4.47, 23.835], [5.735, 5.765, 23.467], [0.487, 3.098, 22.364], [3.987, 4.469, 23.839], [6.471, 4.885, 14.704], [6.787, 4.946, 16.686], [0.882, 2.06, 18.638], [6.025, 8.643, 18.402], [1.972, 8.101, 14.367], [9.644, 2.035, 17.657], [9.105, 8.345, 18.006], [0.486, 4.468, 23.835], [9.236, 7.233, 22.069], [1.508, 1.393, 16.3], [7.489, 6.912, 23.889], [7.517, 8.575, 20.376], [7.486, 3.102, 22.361], [2.236, 7.231, 22.076], [5.999, 3.706, 18.367], [3.984, 8.35, 22.366], [8.954, 4.683, 19.798], [7.486, 9.72, 23.837], [0.484, 9.717, 23.833], [7.906, 3.008, 19.998], [2.236, 1.981, 22.074], [7.279, 2.948, 16.373], [4.057, 8.934, 20.063], [3.984, 6.91, 23.894], [5.464, 5.088, 19.738], [9.237, 1.984, 22.074], [0.214, 9.488, 15.578], [3.964, 3.626, 20.213], [2.023, 4.889, 19.762], [3.985, 3.101, 22.364], [4.278, 7.74, 18.183], [2.115, 3.675, 18.224], [2.09, 9.669, 19.687], [2.235, 5.761, 23.468], [5.735, 4.516, 21.88], [3.985, 1.661, 23.89], [3.987, 9.719, 23.839], [9.81, 0.775, 16.001], [7.485, 1.662, 23.888], [9.233, 9.761, 21.879], [2.646, 1.002, 18.99], [6.091, 9.961, 19.818], [9.237, 4.51, 21.878], [0.486, 1.659, 23.893], [5.421, 6.057, 17.782], [9.665, 6.586, 17.359], [2.4, 8.649, 17.969], [9.235, 5.764, 23.461], [5.691, 1.006, 18.545], [0.487, 8.347, 22.361], [2.238, 4.51, 21.883], [3.974, 3.798, 12.757], [8.215, 6.412, 13.834], [0.452, 3.312, 20.199], [0.243, 5.779, 19.086], [7.952, 0.282, 16.539], [9.555, 1.923, 14.526], [0.238, 3.472, 13.012], [9.335, 8.636, 11.168], [6.996, 8.786, 16.45], [2.198, 3.006, 14.073], [4.112, 2.487, 18.24], [9.861, 8.049, 13.438], [4.866, 3.038, 11.05], [9.008, 4.426, 13.764], [2.688, 9.402, 15.822], [6.128, 7.369, 12.34], [7.514, 2.884, 14.26], [4.573, 8.481, 16.334], [7.159, 8.392, 14.363], [7.896, 6.671, 16.257]]}, "structure_after_r2SCAN": {"cell_angstrom": [10.5, 10.5, 29.0], "elements": "O O O O Si O O Si O Si O Si O O O O O Si Si O O Si Si Si O Si O O O Si O O O Si Si O O O Si O Si O O Si O Si O O Si O O O O O Si O O O O O O Si O Si Si O O O Si O O Si O O Hf O O O O O Hf O Hf Hf O O O Hf Hf O Hf Hf O O Hf Hf O O O O O O O O O Hf O O Hf Hf O O O O O O O Hf O O O Hf Hf Hf O Hf Hf O O O Hf O O O Hf O O O Hf O Hf O Hf O Dy Dy O O O O Dy Sm Dy O Sm O O O Sm O Sm O O O", "tags": "11101010110011101010101001111111010100000111000000000001100111001111000111221212221211212222211111112212122121221211212111211122221221122111212211111111111111111111", "positions_angstrom": [[2.247, 4.453, 11.568], [7.926, 8.132, 9.686], [4.54, 2.869, 15.956], [5.884, 2.443, 5.378], [9.728, 2.458, 10.47], [0.564, 1.267, 5.293], [5.901, 2.007, 13.456], [8.22, 1.629, 8.178], [8.842, 5.862, 9.007], [5.768, 6.438, 11.086], [4.979, 0.571, 7.144], [3.121, 4.092, 7.561], [5.492, 9.711, 13.644], [0.617, 8.942, 9.736], [9.514, 4.671, 17.706], [8.508, 2.124, 5.138], [9.176, 6.479, 11.625], [9.2, 8.319, 5.755], [1.757, 8.188, 8.944], [8.0, 7.351, 5.149], [5.487, 0.671, 9.812], [5.835, 0.018, 8.396], [6.753, 8.805, 13.018], [1.862, 1.843, 8.655], [3.276, 1.653, 5.509], [4.556, 8.031, 8.722], [8.414, 1.91, 9.732], [3.345, 4.744, 9.043], [9.475, 4.062, 10.714], [2.88, 5.442, 10.429], [6.978, 5.334, 10.963], [2.043, 6.729, 9.85], [7.012, 6.582, 7.426], [8.612, 5.434, 10.531], [3.934, 6.487, 6.048], [3.254, 8.852, 9.197], [9.583, 1.3, 7.375], [5.411, 6.386, 5.354], [4.66, 1.943, 6.328], [0.157, 7.94, 5.106], [6.974, 6.236, 5.825], [7.714, 9.738, 12.186], [3.053, 1.639, 9.693], [3.279, 2.153, 15.314], [1.915, 0.639, 7.564], [9.534, 1.0, 5.771], [1.792, 3.168, 7.693], [2.84, 7.321, 5.189], [8.152, 7.243, 8.386], [7.395, 0.229, 7.99], [2.162, 9.77, 5.303], [4.149, 7.168, 7.49], [7.429, 4.682, 5.507], [3.195, 5.057, 6.273], [1.643, 8.293, 5.686], [4.048, 0.764, 11.99], [5.284, 7.052, 9.732], [9.048, 9.944, 5.504], [7.467, 2.858, 7.42], [9.84, 1.906, 11.968], [4.314, 5.707, 11.461], [4.944, 0.725, 13.337], [4.41, 3.12, 7.417], [1.981, 0.748, 5.918], [4.383, 1.555, 10.576], [0.559, 2.064, 9.636], [5.74, 8.963, 8.285], [3.84, 0.74, 14.6], [7.337, 3.072, 5.812], [9.196, 7.953, 7.358], [1.437, 8.235, 7.283], [1.118, 8.0, 14.551], [8.824, 0.248, 19.332], [1.448, 8.352, 20.211], [3.141, 0.414, 23.385], [1.388, 6.813, 23.809], [1.082, 6.793, 15.704], [3.144, 9.661, 21.801], [1.164, 0.062, 19.049], [6.642, 9.668, 21.797], [10.14, 0.416, 23.383], [6.641, 7.141, 21.998], [10.167, 9.257, 19.613], [6.641, 0.418, 23.382], [4.492, 6.04, 19.431], [8.257, 5.63, 20.002], [6.641, 1.891, 21.992], [8.368, 1.91, 18.169], [8.392, 8.255, 22.281], [8.392, 4.373, 23.754], [6.64, 5.668, 23.386], [1.392, 3.001, 22.283], [4.892, 4.372, 23.758], [7.199, 4.73, 14.664], [7.664, 4.762, 16.602], [1.714, 1.961, 18.523], [6.859, 8.631, 18.239], [2.614, 7.933, 13.966], [10.4, 1.914, 17.647], [9.942, 8.181, 17.92], [1.391, 4.371, 23.754], [10.142, 7.136, 21.988], [2.193, 1.561, 16.401], [8.394, 6.815, 23.808], [8.397, 8.462, 20.28], [8.392, 3.005, 22.28], [3.141, 7.134, 21.995], [6.912, 3.59, 18.306], [4.89, 8.253, 22.285], [9.854, 4.571, 19.73], [8.391, 9.623, 23.756], [1.39, 9.62, 23.752], [8.75, 2.919, 19.992], [3.141, 1.884, 21.993], [8.072, 2.75, 16.286], [4.951, 8.8, 20.006], [4.889, 6.814, 23.813], [6.385, 4.969, 19.676], [10.142, 1.887, 21.993], [1.125, 9.431, 15.435], [4.861, 3.536, 20.133], [2.906, 4.785, 19.69], [4.89, 3.004, 22.283], [5.176, 7.597, 18.1], [2.947, 3.61, 18.156], [2.991, 9.563, 19.555], [3.14, 5.664, 23.386], [6.64, 4.419, 21.799], [4.89, 1.564, 23.809], [4.892, 9.622, 23.758], [10.64, 0.642, 15.971], [8.39, 1.565, 23.806], [10.138, 9.664, 21.798], [3.487, 0.942, 19.008], [6.982, 9.846, 19.734], [10.142, 4.414, 21.797], [1.391, 1.562, 23.812], [6.43, 5.95, 17.778], [10.547, 6.436, 17.29], [3.372, 8.605, 17.825], [10.141, 5.667, 23.38], [6.572, 0.902, 18.507], [1.392, 8.25, 22.28], [3.143, 4.413, 21.802], [4.408, 3.881, 12.783], [8.78, 6.247, 13.791], [1.327, 3.212, 20.129], [1.112, 5.688, 19.027], [8.801, 0.048, 16.368], [10.395, 1.767, 14.486], [0.801, 3.269, 12.914], [9.472, 8.705, 11.162], [7.895, 8.556, 16.347], [2.737, 3.026, 14.051], [4.961, 2.39, 18.078], [10.35, 7.892, 13.586], [4.875, 3.005, 10.998], [9.722, 4.315, 13.765], [3.682, 9.065, 15.449], [6.106, 7.493, 12.253], [8.227, 2.614, 14.05], [5.473, 8.04, 16.196], [7.52, 8.121, 14.262], [8.813, 6.492, 16.115]]}, "notes_on_the_results": {"known_limit": "Where our DFT code holds a lanthanide's 4f shell in the core, it uses pslibrary's PAW files with an added f projector. That projector was set by agreement with VASP, so a repeat in VASP isn't wholly independent. "}, "run_times": ["melt and quench of 2 cells with the learned potential PET-MAD, 64 runs (164 atoms): 3,714 to 6,602 s each on 4 vCPUs (AMD EPYC).", "r²SCAN relaxation in our DFT code, 128 runs (164 atoms): 125 to 1,239 s each on 16 vCPUs (AMD EPYC, Intel Xeon).", "HSE06 single point in our DFT code, 4 runs (164 atoms): 522 to 854 s each on 16 vCPUs (AMD EPYC, Intel Xeon)."]}